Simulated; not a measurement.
{"formula": "Sr6TaO8", "space_group": "Fm-3m", "property": "lattice thermal conductivity", "of": {"temperature_K": 600}, "method": {"name": "the phonons' Boltzmann equation with three-phonon, four-phonon and isotope scattering but none by electrons or spins, and wave-like tunnelling between branches, on forces from r²SCAN", "program": "The DFT code, phono3py 4.13 and FourPhonon 1.3, with our own scripts for the force constants", "known_error": "In our tests near 300 K, some in PBEsol, crystals that were too anharmonic for this method or had imaginary modes came out at 0.3 to 4 times the measured value."}, "notes": ["The crystal is taken as perfectly ordered, and any mixing of its elements on one kind of site, as in a solid solution, would usually lower the conductivity, and greatly if their masses differ widely.", "The supercells' electrons are smeared by 0.2 eV, which weakens any anomaly that comes from the Fermi surface.", "Wavevectors q are in the reciprocal axes of the conventional cell.", "The values leave out spin–orbit coupling.", "The remaining notes are on the crystal's structure and ground state.", "Without a U, r²SCAN can turn an insulating oxide or halide with moments into a metal.", "r²SCAN can give a metal moments that are too large, or that the real one lacks, and can choose the wrong order."], "caution": "Some of these results are doubtful; see the notes after them.", "structure": {"cell": {"a": 10.187}, "sites": [["Sr", "24d", 0, 0.25, 0.25], ["Ta", "4a", 0, 0, 0], ["O", "8c", 0.25, 0.25, 0.25], ["O", "24e", 0.1972, 0, 0]], "relaxed_in": "r²SCAN", "starting_structure": "a calculated one from the Alexandria database"}, "values": {"conductivity_W_per_m_K": null}, "ground_state": {"method": "r²SCAN", "program": "dft", "energy_above_hull_meV_per_atom": 63, "magnetic_order": "ferromagnetic", "kind_of_order_is_decided_in_this_method": false}, "notes_on_the_results": {"notes": ["The conductivity isn't settled, since at 600 K the calculated widths of its phonons are on average 10.8% of their frequencies, and we trust this perturbation theory only up to 8%. The fitted force constants give no imaginary phonon.", "The solution itself came to 1.32 W/(m K), as a mean over directions. That and the figures below may be far off, and count as no values. In our tests, crystals that were too anharmonic mostly came out at 0.4 to 0.9 times their measured conductivities, but CuI at 4 times. The force constants were fitted to the forces in 42 randomly displaced supercells, without the long-range forces of Born charges, which need a gap.", "The forces are those of the ferromagnetic state that was calculated, at 0 K. Heat that the spins carry is left out, and so is their scattering of phonons. That scattering would lower the lattice's part, above all where the spins are disordered. In r²SCAN the crystal has no gap, or one of under 0.1 eV. Heat that electrons carry, which is most of a good metal's, is left out, and so is their scattering of phonons. In our test, InAs, InSb and black phosphorus, whose calculated gaps are under 0.1 eV, came within 13% of their measured conductivities. Cu, TiC and θ-TaN came within 15% of the lattice's part in published calculations that have that scattering, but W was 4 times as high. Al was about 2 to 3.5 times as high as published even without it. TiN, HfN, TaC and NbC, which were checked for their high values, were 4 to 9 times as high as published lattice parts.", "The heat capacity is 2.27 MJ/(m³ K). In displacements as large as classical thermal motion's, the cubic forces are 29% of the harmonic ones. The strongest bonds set that figure, which says little of a loosely held atom. Over all the modes, most of which carry little heat, the phonons' widths are on average 10.8% of their frequencies. Four-phonon collisions make 15% of the scattering of those that carry the heat.", "Half of the heat is carried by phonons below 47 cm⁻¹, and nine tenths below 285, in a spectrum that reaches 667 and whose widest gap runs from 505 to 639. Half is carried by free paths of over 7.3 nm, in modes that hold 0.58% of the heat capacity. Half is carried by phonons that are faster than 2.8 km/s, and half by those that live longer than 2.5 ps. These medians follow whichever modes still carry the heat, so more scattering can raise them.", "By frequency, in steps of 50 cm⁻¹ from zero, the shares of the heat are 52, 25, 8, 2, 2, 2, 2, 2 and 3%, with 2% above 450. By branch, counted from the lowest at each wavevector, the first 6 carry 14, 23, 23, 3, 3 and 10%, and the other 39 together 25%.", "These are the 8 modes with the largest shares of the heat on this mesh of 729 wavevectors, each with its number of equivalent wavevectors, its frequency, speed and lifetime, and their joint share: branch 3 at q = (1/9, 1/9, 1/9), ×8, 34 cm⁻¹, 5.3 km/s, 15 ps, 13.9%; branch 2 at q = (2/9, 2/9, 0), ×12, 32 cm⁻¹, 3.0 km/s, 14 ps, 4.8%; branch 3 at q = (2/9, 0, 0), ×6, 38 cm⁻¹, 5.0 km/s, 8.3 ps, 4.6%; branch 2 at q = (1/9, 1/9, 1/9), ×8, 19 cm⁻¹, 2.9 km/s, 16 ps, 4.3%; branch 1 at q = (1/9, 1/9, 1/9), ×8, 19 cm⁻¹, 2.9 km/s, 16 ps, 4.3%; branch 1 at q = (2/9, 0, 0), ×6, 23 cm⁻¹, 3.0 km/s, 20 ps, 4.0%; branch 2 at q = (2/9, 0, 0), ×6, 23 cm⁻¹, 3.0 km/s, 20 ps, 4.0%; branch 2 at q = (1/3, 1/9, 1/9), ×24, 36 cm⁻¹, 2.7 km/s, 6.3 ps, 3.1%. The modes nearest Γ also stand for the longer waves that the mesh misses, so their shares, and those of the lowest frequencies, depend on the mesh.", "It would be 14% higher without four-phonon scattering, 1% higher with one isotope of each element, and the same by relaxation times. Tunnelling between modes gives 27% of it, or 0.36 W/(m K), which is left out of the shares of the heat above. Our own correction for the longest sound waves, which phono3py's mesh samples poorly, gives 12% of the conductivity. In grains of 100 nm, whose walls scatter every phonon, it is 1.13 W/(m K), or 86% as much. Of the heat in those grains, tunnelling aside, half is carried below 66 cm⁻¹ and nine tenths below 334, and the lowest three branches carry 50%. Tunnelling isn't calculated again for the mean values without four-phonon scattering, with one isotope of each element and in grains, but is held at 0.36 W/(m K).", "By the fitted force constants, the lowest optical mode at Γ is 52 cm⁻¹, with 99% of its kinetic energy on Sr; and the lowest mode of the waves that double the cell, at L, is 53 cm⁻¹, moving the atoms mostly across the wavevector, with 79% of its kinetic energy on Sr and 14% on Ta.", "At 600 K its phonons are strongly damped. Heat then also shifts their frequencies, which is left out, and can change the value by a third or more.", "A separate calculation of its harmonic spectrum, by frozen waves, found no imaginary mode at its own wavevectors.", "The remaining notes are on the crystal's structure and ground state.", "The magnetic order is undecided, since no order with opposed spins was tried.", "The ground state's Fermi level lies about 1.1 eV above a gap of about 3.3 eV, with 1 electron between them for every 15 atoms."]}, "run_times": {"this_property": ["Drawing of randomly displaced supercells: 1 s on 4 vCPUs (AMD EPYC).", "r²SCAN single point, 46 runs (spin-polarised): from 56 s (60 atoms, 16 k-points) to 7.6 min (75 atoms, 50 k-points) on 16 vCPUs (AMD EPYC), summing to 92 min.", "phono3py and FourPhonon, phonon Boltzmann transport with three-phonon scattering and randomly sampled four-phonon processes, after a fit of force constants to given forces (15 atoms, 729 three-phonon q-points): 99 s on 16 vCPUs (Intel Xeon).", "Together these used 25 vCPU-hours."]}}